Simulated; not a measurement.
{"formula": "Ba2GaGeN", "space_group": "P2_1/m", "property": "a calculation that gave no result", "of": {"calculation": "the study of a defect in DD-RSH-CAM", "settings": {"put": "vacancy", "on": "Ge"}}, "method": {"name": "the study of a defect in DD-RSH-CAM, for the crystal as relaxed in r²SCAN+rVV10", "program": "dft"}, "caution": "The crystal's structure or ground state is in some doubt; see the notes after the results.", "structure": {"cell": {"a": 7.246, "b": 4.184, "c": 9.265, "beta": 108.86}, "sites": [["Ba", "2e", 0.1887, 0.25, 0.3819], ["Ba", "2e", 0.2033, 0.25, 0.9609], ["Ga", "2e", 0.5398, 0.25, 0.754], ["Ge", "2e", 0.6575, 0.25, 0.297], ["N", "2e", 0.8146, 0.25, 0.8281]], "relaxed_in": "r²SCAN+rVV10", "starting_structure": "a measured one from the Crystallography Open Database"}, "ground_state": {"method": "r²SCAN+rVV10", "program": "dft", "energy_above_hull_meV_per_atom": 0, "magnetic_order": "none"}, "notes_on_the_results": {"notes": ["In r²SCAN the crystal has almost no gap, so it has no permittivity from which to take a share of exact exchange.", "The remaining notes are on the crystal's structure and ground state.", "In r²SCAN+rVV10, a gap as narrow as this crystal's is often half the real one, or less."]}}